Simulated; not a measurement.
{"formula": "Ir3Ga2S2", "space_group": "R-3m", "property": "optical response and colour of a metal", "method": {"name": "r²SCAN", "program": "dft", "known_error": "In our tests on 21 metals, its reflectance near 633 nm missed the measured one by 4 percentage points in the median, but by 19 to 28 in copper, TiN and AuAl₂, and in an earlier test by 38 in VN."}, "notes": ["The spectrum is that of independent particles, without local fields or spin–orbit coupling. The free electrons' damping isn't calculated, but taken as 0.1 eV. The transitions between bands are smeared by 0.1 eV, and their lifetimes, which would smooth peaks and dips, are left out.", "A reflectance is a flat surface's at normal incidence, and the colour is that of its mirror reflection in daylight. They and ε are means over polarisations. The film is free-standing and has that mean ε, and the sunlight is AM1.5G. The sphere is far smaller than the wavelength, and a value for a range is a mean over photon energy.", "The lowest plasmon is taken as the first energy at which ε₁ rises through zero with an ε₂ under 2, or under 5 if that zero is sharp. The strongest peak of energy loss can lie far higher. Over 8 eV ε₁ often grazes zero, so the plasmon can be many eV wide, and another zero could have counted. Its energy hasn't been tested against measurement."], "values": {"unscreened_plasma_energy_of_free_electrons_eV": 3.43, "polarisation_of_plasmon_and_onset": "none, as they are those of the mean ε", "lowest_plasmon_eV": 22.77, "interband_onset_eV": null, "reflectance_percent": {"450 nm": 44, "550 nm": 47, "633 nm": 55, "650 nm": 55}, "permittivity_at_633_nm": {"ε1": 2.2, "ε2": 25}, "interband_ε2": {"0.5 eV": 15, "0.75 eV": 4.8, "1 eV": 6.3, "1.25 eV": 16, "1.5 eV": 20, "2 eV": 23, "3 eV": 10, "5 eV": 11}, "colour_CIELAB": {"L*": 75, "a*": 3, "b*": 6, "C*": 6}, "sunlight_absorbed_by_an_opaque_piece_percent": 52, "daylight_through_a_10_nm_film_percent": 26, "width_of_hyperbolic_range_eV": 0.0, "absorption_of_a_small_sphere_in_water_um2_per_um3": {"400 to 700 nm": 13, "700 to 1350 nm": 3.1}, "mean_interband_ε2_from_800_to_2500_nm": 12}, "structure": {"cell": {"a": 5.551, "c": 12.699}, "sites": [["Ir", "9d", 0.5, 0, 0.5], ["Ga", "3a", 0, 0, 0], ["Ga", "3b", 0, 0, 0.5], ["S", "6c", 0, 0, 0.2951]], "relaxed_in": "r²SCAN", "starting_structure": "a guess, made by putting other elements into a known structure and scaling its cell"}, "ground_state": {"method": "r²SCAN", "program": "dft", "energy_above_hull_meV_per_atom": 150, "magnetic_order": "none"}, "notes_on_the_results": {"notes": ["The free electrons' plasma energy is 3.43 eV (3.5 across c and 3.4 along c). The mean ε₁ first rises through zero at 0.75 eV, but with an ε₂ of 7.5 that is too damped to count as a plasmon. The lowest zero that is sharp, or has little loss, is the plasmon at 22.77 eV.", "Up to 8 eV, the mean ε₂ of the transitions between bands has local peaks of 29 at 1.8 eV and 13 at 4.4 eV. It is already over 1 at 0.3 eV, the lowest energy that is looked at, so no onset is given. A clear window, in which it stays under 1 just above the plasmon, is looked for only where the plasmon lies under 5 eV.", "At 633 nm, by axis, ε is −1.3 + 32i across c and 9.3 + 13i along c. Depending on the polarisation, it reflects 61% across c and 41% along c, a contrast of 20 points.", "Between 0.5 and 5 eV, a small sphere of it in water absorbs with its most prominent peak at 0.73 eV, where its cross-section for each volume is 8.2 μm² per μm³ and ε is −6.4 + 8.0i for the polarisation that absorbs most. By 5 eV that cross-section has risen further, to 45. The sphere's plasmon needs ε₁ near −3.5 and a small ε₂.", "From 4.60 eV to 5.81 eV, ε₁ is negative for one polarisation and positive for another, and that is the widest of several such stretches. But to count as hyperbolic it has to be larger in size than ε₂ in both, and no such range is 0.05 eV wide. Within that stretch it comes nearest at 5.36 eV, where ε is −0.98 + 8.3i across c and 3.4 + 13i along c."]}, "run_times": {"this_property": ["r²SCAN single point with independent-particle optics (7 atoms, 8×8×8 k-mesh, 95 bands, k·p interpolation between the k-points): 78 s on 4 vCPUs (Intel Xeon)."]}}